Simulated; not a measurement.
{"formula": "CdS", "space_group": "P4_2/mnm", "property": "phonon spectrum", "method": {"name": "harmonic phonons by finite displacements in r²SCAN+rVV10", "program": "The DFT code for the forces and phonopy 4.13 for the interpolation, with our own scripts for the force constants and sums", "known_error": "In our tests of r²SCAN on insulators without moments, the highest optical frequency at Γ, without any longitudinal shift, was typically 1.3% from the measured one (91 crystals) and the entropy at 298 K 1.2% (62), with nine in ten within about 6 and 4%, but one soft polar mode was 30% too low."}, "notes": ["The force constants are from frozen waves at 7 distinct wavevectors, on a superlattice that is at least 16 Å across.", "The LO–TO splitting is from Born charges and ε∞ found by perturbation theory with r²SCAN.", "The optical frequencies at Γ are without the shift of the longitudinal modes.", "The sums over the modes are given whether or not the crystal survives to each temperature, and leave out anharmonicity and thermal expansion.", "An instability between the calculated wavevectors could be missed, as could a weak one to a uniform strain.", "The Debye temperature is that of a Debye spectrum with the same mean frequency, and can lie far from the usual one, which rests on the sound waves.", "The dispersion's lines are in the reciprocal axes of the conventional cell, and run from Γ up to the wave that doubles the primitive cell. A point with * is interpolated, which is least sure for the lowest branches, and can make a real mode imaginary. At ζ = 0 the longitudinal modes have their shift for that direction.", "The remaining notes are on the crystal's structure and ground state.", "The gap in r²SCAN+rVV10 is typically 20 to 30% too narrow, by our tests."], "caution": "Some of these results are doubtful; see the notes after them.", "values": {"has_imaginary_modes": null, "highest_frequency_cm-1": 327, "optical_frequencies_at_gamma_cm-1": [5, 37, 37, 56, 60, 80, 113, 113, 156, 177, 214, 214, 247, 264, 274, 274, 275, 275, 288, 296, 318], "highest_longitudinal_frequency_at_gamma_cm-1": 320, "frequencies_at_zone_boundary_cm-1": {"X": [31, 31, 37, 37, 51, 51, 56, 56, 82, 82, 137, 137, 205, 205, 244, 244, 268, 268, 280, 280, 287, 287, 314, 314], "R": [33, 33, 46, 46, 58, 58, 73, 73, 139, 139, 140, 140, 212, 212, 222, 222, 268, 268, 303, 303, 311, 311, 312, 312], "A": [34, 34, 37, 37, 44, 44, 62, 62, 146, 146, 149, 149, 212, 212, 220, 220, 274, 274, 297, 297, 300, 300, 319, 319], "M": [43, 43, 43, 43, 46, 46, 49, 49, 104, 104, 124, 124, 216, 216, 240, 240, 272, 272, 274, 274, 281, 281, 321, 321], "Z": [51, 51, 55, 55, 58, 58, 81, 81, 133, 133, 134, 134, 214, 214, 220, 220, 274, 274, 300, 300, 304, 304, 322, 322]}, "dispersion_cm-1": {"(ζ, 0, 0)": {"ζ = 0": [0, 0, 0, 5, 37, 37, 56, 60, 80, 113, 114, 156, 177, 214, 247, 249, 264, 274, 274, 275, 288, 296, 305, 318], "ζ = 1/8*": [9, 10, 17, 22, 37, 39, 56, 59, 78, 111, 116, 154, 180, 214, 247, 248, 264, 273, 275, 276, 286, 296, 307, 318], "ζ = 1/4*": [17, 21, 29, 36, 42, 43, 55, 56, 72, 106, 122, 149, 188, 213, 246, 246, 265, 272, 278, 278, 284, 294, 309, 317], "ζ = 3/8*": [25, 31, 35, 36, 48, 54, 54, 61, 66, 96, 129, 143, 197, 210, 244, 245, 266, 270, 279, 281, 282, 291, 312, 316], "ζ = 1/2": [31, 31, 37, 37, 51, 51, 56, 56, 82, 82, 137, 137, 205, 205, 244, 244, 268, 268, 280, 280, 287, 287, 314, 314]}, "(ζ, ζ, 0)": {"ζ = 0": [0, 0, 0, 5, 37, 37, 56, 60, 80, 113, 114, 156, 177, 214, 247, 249, 264, 274, 274, 275, 288, 296, 305, 318], "ζ = 1/8*": [10, 13, 20, 32, 38, 40, 56, 58, 76, 112, 117, 152, 183, 215, 246, 248, 264, 274, 275, 275, 285, 295, 308, 318], "ζ = 1/4*": [25, 26, 34, 40, 44, 52, 54, 59, 67, 109, 121, 143, 196, 215, 244, 245, 266, 274, 274, 278, 280, 291, 314, 319], "ζ = 3/8*": [37, 37, 42, 43, 47, 48, 50, 52, 90, 106, 123, 133, 210, 216, 241, 242, 270, 273, 274, 274, 280, 285, 319, 320], "ζ = 1/2": [43, 43, 43, 43, 46, 46, 49, 49, 104, 104, 124, 124, 216, 216, 240, 240, 272, 272, 274, 274, 281, 281, 321, 321]}, "(0, 0, ζ)": {"ζ = 0": [0, 0, 0, 5, 37, 37, 56, 60, 80, 113, 113, 156, 177, 214, 214, 247, 274, 274, 275, 275, 288, 296, 318, 320], "ζ = 1/8*": [12, 18, 18, 46, 49, 49, 61, 64, 80, 112, 112, 154, 180, 216, 216, 245, 274, 274, 281, 281, 290, 297, 320, 321], "ζ = 1/4*": [26, 35, 35, 59, 59, 62, 73, 80, 86, 117, 117, 150, 187, 219, 219, 239, 274, 274, 292, 292, 296, 299, 318, 326], "ζ = 3/8*": [42, 47, 47, 59, 59, 61, 78, 81, 115, 128, 128, 145, 199, 220, 220, 228, 274, 274, 299, 299, 302, 303, 317, 327], "ζ = 1/2": [51, 51, 55, 55, 58, 58, 81, 81, 133, 133, 134, 134, 214, 214, 220, 220, 274, 274, 300, 300, 304, 304, 322, 322]}}, "density_of_states": {"bin_width_cm-1": 20, "percent_of_modes": [1, 8, 17, 8, 1, 3, 7, 4, 0, 1, 7, 6, 2, 10, 11, 11, 2]}, "mean_frequency_cm-1": 172, "mean_frequency_by_element_cm-1": {"Cd": 99, "S": 245}, "debye_temperature_of_the_mean_frequency_K": 330, "widest_gap_cm-1": 21, "branch_groups": [{"branches": 12, "range_cm-1": [0, 156], "kinetic_energy_percent": {"Cd": 88, "S": 12}}, {"branches": 4, "range_cm-1": [177, 249], "kinetic_energy_percent": {"S": 84, "Cd": 16}}, {"branches": 8, "range_cm-1": [264, 327], "kinetic_energy_percent": {"S": 90, "Cd": 10}}], "zero_point_energy_meV_per_atom": 32.0, "vibrational_free_energy_meV_per_atom": {"50 K": 31, "100 K": 25, "200 K": 2, "298 K": -32, "600 K": -177, "1000 K": -429}, "vibrational_entropy_J_per_K_mol_atoms": {"50 K": 7.1, "100 K": 15.4, "200 K": 28.3, "298 K": 37.2, "600 K": 54.0, "1000 K": 66.5}, "isochoric_heat_capacity_J_per_K_mol_atoms": {"50 K": 9.0, "100 K": 15.3, "200 K": 21.3, "298 K": 23.1, "600 K": 24.5, "1000 K": 24.8}, "isochoric_specific_heat_at_298_K_J_per_g_K": 0.32, "mean_on_site_force_constant_N_per_m": {"Cd": 98, "S": 125}, "rms_displacement_along_one_axis_at_298_K_Å": null, "rms_displacement_along_one_axis_at_0_K_Å": null, "rms_displacement_by_axis_at_298_K_Å": null}, "measured": ["Measured on CdS (P63mc): Debye temperature 219 K.", "Measured on CdS (P63mc): Debye temperature 215 K (from elastic constants, low-temperature limit, T = 0).", "Measured on CdS (hexagonal, P63mc): Debye temperature 215 K.", "Measured on CdS (wurtzite, P63mc): heat capacity 48.6 J/(mol K) (single crystal, 298 K).", "Measured on CdS (P63mc): heat capacity 48.7 J/(mol K) (298 K).", "Measured on CdS (wurtzite, P63mc): heat capacity 47.3 J/(mol K), or 23.6 J/(K·mol of atoms) (300 K).", "Measured on CdS (F-43m): highest zone-centre phonon 246 cm⁻¹ (film, 4.1 nm, 100 K, in situ resonant Raman).", "Measured on CdS (P63mc): standard entropy 17 cal/(mol K) (298.16 K).", "Measured on CdS (hexagonal, P63mc): standard entropy 68 J/(mol K).", "Measured on CdS (P63mc): zone-centre LO phonon 38 meV (approximate value).", "Measured on CdS (hexagonal, P63mc): zone-centre LO phonon 302 cm⁻¹ (298 K)."], "structure": {"cell": {"a": 7.077, "c": 4.196}, "sites": [["Cd", "4f", 0.1783, 0.1783, 0], ["S", "4g", 0.1852, 0.8148, 0]], "relaxed_in": "r²SCAN+rVV10", "starting_structure": "a calculated one from the Alexandria database"}, "ground_state": {"method": "r²SCAN+rVV10", "program": "dft", "energy_above_hull_meV_per_atom": 47, "magnetic_order": "none"}, "notes_on_the_results": {"notes": ["The mode of 5 cm⁻¹ at Γ is within the calculation's noise of zero, and so might be imaginary.", "The zone's boundary is listed only where a wave doubles the cell. The softest mode there has 80% of its kinetic energy on Cd and 20% on S, and moves the atoms mostly along c.", "A mode at Γ or on the zone's boundary is too soft, beside the calculation's noise, to be sure of its frequency or that it's real, so the displacements are unsettled and may be far off, and the sums at 50 to 200 K are less sure than the rest.", "The remaining notes are on the crystal's structure and ground state.", "The crystal lies 47 meV per atom above another structure of this formula, a measured one (COD 1011054) in space group P6_3mc."]}, "run_times": {"this_property": ["r²SCAN+rVV10 single point (8 atoms, 128 k-points): 10 s on 4 vCPUs (AMD EPYC).", "r²SCAN+rVV10 single point, 24 runs: from 8 s (8 atoms, 128 k-points) to 40 s (32 atoms, 32 k-points) on 16 vCPUs, summing to 8.4 min.", "r²SCAN DFPT permittivity and Born charges with their ground state (8 atoms, 72 k-points, further k-points of its own for the field's response): 37 s on 4 vCPUs (AMD EPYC).", "phonopy, phonon spectrum and thermal properties from given force constants (8 atoms): 2 s on 4 vCPUs (AMD EPYC).", "phonopy, phonon density of states from given force constants (8 atoms): 2 s on 4 vCPUs (AMD EPYC).", "phonopy, phonon dispersion from given force constants (8 atoms): 2 s on 4 vCPUs (AMD EPYC).", "Together these used 2.3 vCPU-hours."]}}